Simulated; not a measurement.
{"formula": "BaSr3Ga2", "space_group": "Pmc2_1", "property": "magnetic ground state among collinear orders", "method": {"name": "r²SCAN", "program": "dft", "known_error": "On metals with no moment on V to Ni or in an f shell in our tests, it told rightly whether a magnet has a net moment or is an antiferromagnet in 4 of 7, gave moments to 7 of 18 that have no magnetic order, and made weak magnets' moments several times too large. Its competing phases and elements may have used any of our builds. Put on one zero, their energies agreed within 0.13 meV per atom in nine of ten, but about one magnetic run in fifty ended in another state."}, "notes": ["The moments are spins alone, and a site's is that within a sphere whose radius is about 0.4 of its atom's shortest bond.", "A label such as Ga2 counts that element's sites, in the structure's order."], "caution": "Some of these results are doubtful; see the notes after them.", "structure": {"cell": {"a": 4.408, "b": 11.269, "c": 9.464}, "sites": [["Ba", "2a", 0, 0.0723, 0], ["Sr", "2a", 0, 0.3045, 0.3306], ["Sr", "2b", 0.5, 0.204, 0.6616], ["Sr", "2b", 0.5, 0.4349, 0.9963], ["Ga", "2a", 0, 0.4127, 0.7082], ["Ga", "2b", 0.5, 0.0933, 0.2903]], "relaxed_in": "r²SCAN", "starting_structure": "a calculated one from the Alexandria database"}, "values": {"magnetic_order": "antiferromagnetic", "kind_of_order_is_decided_in_this_method": true, "net_moment_μB_per_formula_unit": 0.0, "site_moments_μB": {"Ga2": [0.21, -0.21]}, "list_of_orders": [{"order": "the ground state's order (spins opposed in all of the Ga2–Ga2 pairs at 4.37 Å, none at 5.18 Å and none at 10.39 Å)", "energy_meV_per_magnetic_atom": -26}, {"order": "spins opposed in all of the Ga2–Ga2 pairs at 4.37 Å, all at 5.18 Å and all at 10.39 Å", "energy_meV_per_magnetic_atom": -25}, {"order": "spins opposed in all of the Ga2–Ga2 pairs at 4.37 Å, all at 5.18 Å and none at 10.39 Å", "energy_meV_per_magnetic_atom": -21}, {"order": "parallel spins (0.1 μB on Ga)", "energy_meV_per_magnetic_atom": -1.5}, {"order": "no moments", "energy_meV_per_magnetic_atom": 0}]}, "ground_state": {"method": "r²SCAN", "program": "dft", "energy_above_hull_meV_per_atom": 61}, "notes_on_the_results": {"notes": ["By their coarse meshes of k-points, the list's energies can be several meV off.", "Spins are opposed in all of the Ga2–Ga2 pairs at 4.41 Å and in none at 5.18 Å. The spins form alternating (100) layers, 4.4 Å apart. Only some starts reach its moments, and DFT often gives such a metal moments that the real one lacks, so this one's may not be real.", "This is the lowest state found from nine collinear starts. The list's distances and energies, per magnetic atom, are from rougher runs with fewer k-points, on the structure relaxed from parallel spins. With the two compared states relaxed and with the full k-points, this state lies 27 meV per magnetic atom below the state without moments. The atoms that count as magnetic here are half of the Ga."]}}